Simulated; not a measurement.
{"formula": "Nb4Ru5In", "space_group": "P4/mmm", "property": "orbital make-up of the electronic states", "method": {"name": "r²SCAN, with Löwdin's projections of the states", "program": "our DFT code", "known_error": "In our tests on 61 crystals, our DFT code and VASP agreed within 0.05 eV on a centre and 1 point on a share nine times in ten, but another choice of orbitals often changes a share by 10 to 60% of itself, and typically moves a centre by 0.1 eV, or by 0.3 for an early metal's d and 0.7 for a metal's p."}, "notes": ["Our DFT code projects the states on free atoms' orbitals, made orthogonal by Löwdin's method, and our own script averages over energy, so counts and shares are approximate.", "A shell's centre is the mean energy of the middle 80% of its filled states, over all its element's atoms, and its marks are the means around their 10% and 90% points. Its count includes its share of the bonds, so a formally empty shell has one too.", "Energies are from the Fermi level, and states are counted down to −12 eV, or −17 for Nb 4d, In 5s and In 5p. A shell may have gaps between its marks, so its centre is a mean and needn't be a level. Weight in a distant band can pull a mark far out, and the centre too.", "Densities of states are of both spins, and are converged to about 5%, except beside narrow peaks and in dips. Those at the Fermi level are averaged over about 0.1 eV, so beside a steep edge they take in its tail.", "The rest of the states lies in shells that aren't named, such as most elements' outer s, or in no orbital, as between the atoms. Most metals' empty p shells aren't projected on, so their neighbours' counts and shares take in part of that weight.", "These states are calculated without spin–orbit coupling, which would split In 5p."], "caution": "The crystal's structure or ground state is in some doubt; see the notes after the results.", "values": {"filled_shells": {"Nb 4d": {"electrons_per_atom": 4.0, "centre_eV": -3.52, "lower_mark_eV": -5.3, "upper_mark_eV": -0.9}, "Ru 4d": {"electrons_per_atom": 7.3, "centre_eV": -3.31, "lower_mark_eV": -5.1, "upper_mark_eV": -1.5}, "In 5s": {"electrons_per_atom": 1.0, "centre_eV": -7.16, "lower_mark_eV": -9.4, "upper_mark_eV": -3.3}, "In 5p": {"electrons_per_atom": 2.1, "centre_eV": -4.16, "lower_mark_eV": -7.6, "upper_mark_eV": -1.5}}, "states_at_the_fermi_level_per_eV_per_atom": 0.95, "mean_states_per_eV_per_atom_in_ranges_from_the_fermi_level": {"−1.5 to 0 eV": 0.41, "−0.3 to 0 eV": 0.66, "0 to 0.3 eV": 1.25, "0 to 1.5 eV": 1.36}, "shares_at_the_fermi_level_percent": {"Nb 4d": 51, "Ru 4d": 43, "In 5p": 1, "In 5s": 1, "the rest": 5}, "states_at_the_fermi_level_per_eV_per_atom_of_its_element": {"Nb 4d": 1.2, "Ru 4d": 0.82, "In 5s": 0.06, "In 5p": 0.083}}, "structure": {"cell": {"a": 3.193, "c": 15.657}, "sites": [["Nb", "2g", 0, 0, 0.0991], ["Nb", "2g", 0, 0, 0.2985], ["Ru", "1c", 0.5, 0.5, 0], ["Ru", "2h", 0.5, 0.5, 0.1972], ["Ru", "2h", 0.5, 0.5, 0.3905], ["In", "1b", 0, 0, 0.5]], "relaxed_in": "r²SCAN", "starting_structure": "a calculated one from the Alexandria database"}, "ground_state": {"method": "r²SCAN", "program": "our DFT code", "energy_above_hull_meV_per_atom": 67, "magnetic_order": "ferromagnetic", "kind_of_order_is_decided_in_this_method": false}, "notes_on_the_results": {"notes": ["Within 1.5 eV of the Fermi level the density of states, per eV and atom and averaged over about 0.1 eV, is highest (1.60) at +0.55 eV. Within 1.5 eV of the Fermi level it is lowest (0.23) at −0.75 eV.", "The remaining notes are on the crystal's structure and ground state.", "The magnetic order is undecided, since the lowest states are too close to rank with confidence. DFT often gives a metal weak moments that the real one lacks, so this one's may not be real.", "The ground state leaves out spin–orbit coupling, which is strong on Ru, and can change or remove the moments, and with them the order and any gap."]}, "run_times": {"this_property": ["Our DFT code, r²SCAN single point with density of states, 2 runs (10 atoms, 2,205-point k-mesh for the density of states, spin-polarised): 36 s (363 k-points) and 43 s (1,156 k-points) on 16 vCPUs (AMD EPYC)."]}}